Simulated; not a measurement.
{"formula": "LaBiCu2O2S2", "space_group": "P4mm", "property": "point defect", "of": {"defect": "La vacancy"}, "method": {"name": "DD-RSH-CAM supercell at one k-point, with the atoms held where r²SCAN left them after a search in PBEsol, and corrected for its size", "program": "VASP 6.6.1, with our DFT code for the band gap and the permittivities, and pydefect 0.10.1 for the correction"}, "notes": ["Charges from +1 to −3 were calculated, in a supercell of 64 atoms whose images lie 11.1 Å apart. There, at one mean-value k-point, away from Γ, VASP relaxed 24 defect structures with PBEsol, and then, with r²SCAN, the best at each charge that the defect held. A relaxation stops, often at its first step in the second functional, once it is predicted to gain under 4 meV more in the first or 8 meV in the second, and that gain is counted. One that runs out of steps may have up to 50 meV left. The size correction (after Kumagai and Oba) uses a static permittivity of 22 to 44 by axis.", "At a charge of −1 or above, the vacancy's holes can bond the anions around it in many ways. So further starting structures brought those anions together, or moved one towards the empty site. The most promising new structures, if any, were also relaxed in r²SCAN, and count where it finds them clearly lower. A still lower one isn't ruled out.", "The remaining notes are on the crystal's structure and ground state.", "r²SCAN binds monovalent Cu in oxides too weakly against divalent Cu and the metal, by about 0.1 eV for each Cu atom in our test against measurement. So it makes Cu₂O unstable against CuO and Cu, though the real one is stable.", "The ground state's two gaps alone don't show whether spin–orbit coupling has inverted the bands.", "r²SCAN puts Cu's and Ag's filled d levels too high, so such a compound's gap is typically 0.6 to 1.1 eV too narrow, and can close.", "With spin–orbit coupling a gap in r²SCAN is usually too narrow, unless the bands are inverted, so it needn't be nearer the real one than the gap without."], "caution": "Some of these results are doubtful; see the notes after them.", "structure": {"cell": {"a": 3.924, "c": 8.579}, "sites": [["La", "1a", 0, 0, 0], ["Bi", "1b", 0.5, 0.5, 0.2965], ["Cu", "2c", 0.5, 0, 0.6567], ["O", "2c", 0.5, 0, 0.1614], ["S", "1a", 0, 0, 0.5071], ["S", "1b", 0.5, 0.5, 0.8286]], "relaxed_in": "r²SCAN", "starting_structure": "a calculated one from the Open Quantum Materials Database"}, "values": {"host_band_gap_eV": 1.76, "stable_charges": null, "transition_levels": [{"charges": "0/-1", "above_valence_band_eV": null, "below_conduction_band_eV": null}, {"charges": "-1/-2", "above_valence_band_eV": null, "below_conduction_band_eV": null}, {"charges": "-2/-3", "above_valence_band_eV": null, "below_conduction_band_eV": null}]}, "ground_state": {"method": "r²SCAN", "program": "our DFT code", "energy_above_hull_meV_per_atom": 2, "magnetic_order": "none"}, "notes_on_the_results": {"notes": ["VASP then ran DD-RSH-CAM on three of the defect's structures and on the perfect cell, with the atoms held. Those are the states that were stable in r²SCAN or might become so, and the hybrid hasn't tested any other charge. The valence-band top is the perfect cell's highest level, moved by r²SCAN's step from its k-point to the true top, and the gap of 1.8 eV is DD-RSH-CAM's by our DFT code. These values leave out spin–orbit coupling, which narrows the ground state's gap by 0.22 eV. DD-RSH-CAM's share of exact exchange falls from 100% at short range to 12% at long range, which is the inverse of the crystal's electronic permittivity, and is half way between at 0.4 Å. In our tests DD-RSH-CAM gives Cu₂O its measured gap, but makes those of CuCl, CuBr and CuI 0.5 to 0.8 eV too wide.", "As the Fermi level rises through the gap, the defect's charge seems to go from 0 to −1, then −2, then −3. (0/−1) isn't settled: at a charge of 0, a further hole may well be held like the one before it, but this method can't show by how much. (−1/−2) isn't settled: at a charge of −1, a further hole may well be held like the one before it, but this method can't show by how much. (−2/−3) isn't settled: at a charge of −2, no state was found that holds its hole, but with a calculated band mass of 2.1 free-electron masses that would be bound too tightly for a hydrogen-like model. It isn't known whether the defect can turn positive.", "Counting from the valence-band top, the study from r²SCAN's energies, in HSE06's gap of 1.4 eV, has (0/−1) not settled; (−1/−2) not settled; (−2/−3) not settled. Not all of that study's levels are settled.", "At a charge of −3, its 4 nearest O (at first 2.40 Å away) move about 0.15 Å outwards.", "In DD-RSH-CAM some of the charge is in a band at a charge of −2, so that state is left out.", "At a charge of −1, DD-RSH-CAM leaves a force of 1.0 eV/Å, net of any in the perfect cell, on an atom of a localised state that misses being stable by 0.20 eV, so that state might gain up to some tenths of an eV by relaxing.", "These further numbers aren't settled. A state at a charge of −2 isn't counted, since some of the charge is in a band. If it is counted, then by DD-RSH-CAM's own states, at −1, −2 and −3, (−1/−2) lies 0.26 eV inside the valence band, and (−2/−3) lies 0.35 eV above the valence-band top. The energy of so spread a hole depends on the cell. At its one k-point, the perfect crystal's highest filled level lies 0.06 eV below the valence-band top, and the hole gains up to 0.21 eV by exchange with itself."], "on_the_method": {"known_error": "This sort of defect wasn't checked systematically, but donors' levels deeper than 0.1 eV were 0.4 eV from measured ones on average, and anion vacancies' 0.2 eV."}}, "run_times": {"this_property": ["Our DFT code, r²SCAN DFPT permittivity and Born charges with their ground state (8 atoms, 294 k-points, further k-points of its own for the field's response): 25 s on 16 vCPUs (AMD EPYC).", "Our DFT code, RPA@r²SCAN dielectric matrix at one q-point with its ground state (8 atoms, 4 k-points, 1,186 empty bands, 150 eV screening cutoff): 28 s on 16 vCPUs (Intel Xeon).", "Our DFT code, DD-RSH-CAM single point (8 atoms, 128 k-points): 57 s on 16 vCPUs (Intel Xeon).", "Our DFT code, r²SCAN single point, 2 runs (8 atoms): 11 s (64 k-points) and 16 s (294 k-points) on 4 vCPUs (Intel Xeon).", "Our DFT code, HSE06 single point (8 atoms, 128 k-points): 41 s on 16 vCPUs (Intel Xeon).", "Our DFT code, r²SCAN single point with band energies (8 atoms, 128 k-points, bands at 4 k-points): 11 s on 4 vCPUs (Intel Xeon).", "Our DFT code, r²SCAN DFPT Γ-point phonons, permittivity and Born charges with their ground state (8 atoms, 294 k-points, further k-points of its own for the field's response): 53 s on 16 vCPUs (AMD EPYC).", "pydefect, finite-size charge corrections, 28 runs: 2 to 5 s each on 4 vCPUs, summing to 69 s.", "Its runs, timed or not, include those on the perfect crystal, and the semilocal search for the defect's structures."]}}